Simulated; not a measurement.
{"formula": "HfPtAl", "space_group": "P-62m", "property": "orbital make-up of the electronic states", "method": {"name": "r²SCAN, with Löwdin's projections of the states", "program": "our DFT code", "known_error": "In our tests on 61 crystals, our DFT code and VASP agreed within 0.05 eV on a centre and 1 point on a share nine times in ten, but another choice of orbitals often changes a share by 10 to 60% of itself, and typically moves a centre by 0.1 eV, or by 0.3 for an early metal's d and 0.7 for a metal's p."}, "notes": ["Our DFT code projects the states on free atoms' orbitals, made orthogonal by Löwdin's method, and our own script averages over energy, so counts and shares are approximate.", "A shell's centre is the mean energy of the middle 80% of its filled states, over all its element's atoms, and its marks are the means around their 10% and 90% points. Its count includes its share of the bonds, so a formally empty shell has one too.", "Energies are from the Fermi level, and states are counted down to −12 eV, or −17 for Hf 5d and Al 3p. A shell may have gaps between its marks, so its centre is a mean and needn't be a level. Weight in a distant band can pull a mark far out, and the centre too.", "Densities of states are of both spins, and are converged to about 5%, except beside narrow peaks and in dips. Those at the Fermi level are averaged over about 0.1 eV, so beside a steep edge they take in its tail.", "The rest of the states lies in shells that aren't named, such as most elements' outer s, or in no orbital, as between the atoms. Most metals' empty p shells aren't projected on, so their neighbours' counts and shares take in part of that weight.", "These states are calculated without spin–orbit coupling, which would split Hf 5d and Pt 5d."], "values": {"filled_shells": {"Hf 5d": {"electrons_per_atom": 2.9, "centre_eV": -2.69, "lower_mark_eV": -5.9, "upper_mark_eV": -0.3}, "Pt 5d": {"electrons_per_atom": 8.9, "centre_eV": -4.35, "lower_mark_eV": -5.6, "upper_mark_eV": -2.8}, "Al 3p": {"electrons_per_atom": 2.4, "centre_eV": -3.51, "lower_mark_eV": -7.2, "upper_mark_eV": -0.5}}, "states_at_the_fermi_level_per_eV_per_atom": 0.65, "mean_states_per_eV_per_atom_in_ranges_from_the_fermi_level": {"−1.5 to 0 eV": 0.63, "−0.3 to 0 eV": 0.74, "0 to 0.3 eV": 0.4, "0 to 1.5 eV": 0.46}, "shares_at_the_fermi_level_percent": {"Hf 5d": 53, "Al 3p": 23, "Pt 5d": 13, "the rest": 11}, "states_at_the_fermi_level_per_eV_per_atom_of_its_element": {"Hf 5d": 1.03, "Pt 5d": 0.26, "Al 3p": 0.45}}, "structure": {"cell": {"a": 6.726, "c": 3.996}, "sites": [["Hf", "3f", 0.416, 0, 0], ["Pt", "1a", 0, 0, 0], ["Pt", "2d", "1/3", "2/3", 0.5], ["Al", "3g", 0.7523, 0, 0.5]], "relaxed_in": "r²SCAN", "starting_structure": "a calculated one from the Materials Project"}, "ground_state": {"method": "r²SCAN", "program": "our DFT code", "energy_above_hull_meV_per_atom": 9, "magnetic_order": "none"}, "notes_on_the_results": {"notes": ["Within 1.5 eV of the Fermi level the density of states, per eV and atom and averaged over about 0.1 eV, is highest (1.34) at +1.45 eV. Within 1.5 eV of the Fermi level it is lowest (0.069) at +1.00 eV.", "The remaining notes are on the crystal's structure and ground state.", "The crystal lies 9 meV per atom above another structure of this formula, one from the Materials Project in space group P-62c."]}, "run_times": {"this_property": ["Our DFT code, r²SCAN single point with density of states (9 atoms, 324 k-points, 2,057-point k-mesh for the density of states): 2.6 min on 4 vCPUs (AMD EPYC)."]}}